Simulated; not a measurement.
{"formula": "Zr3Nb3Ru10B4", "space_group": "Amm2", "property": "relaxed structure and formation energy", "method": {"name": "r²SCAN", "program": "dft", "known_error": "On alloys and other crystals with few anions or none in our tests, it missed measured formation enthalpies by 0.05 eV per atom and volumes by 1.5% on average. Its competing phases and elements may have used any of our builds. Put on one zero, their energies agreed within 0.13 meV per atom in nine of ten, but about one magnetic run in fifty ended in another state."}, "notes": ["A learned potential took the relaxation's first steps, and DFT finished it. No distortion of lower symmetry was looked for, except any that an order of spins or orbitals brings, so the crystal may be unstable against one.", "The hull is built from a list of measured and predicted phases of these elements, in the same method. Most of those were relaxed by a learned potential and then loosely by DFT, which in a few left the potential's cell as it was.", "In our tests the cohesive energies of 22 transition metals missed by 0.4 eV per atom on average, and a compound carries its elements' errors in proportion.", "The states at the Fermi level are averaged over about 0.1 eV.", "A label such as Zr1 counts that element's sites, in the structure's order.", "Our list of phases has no other structure of this formula, so none was compared."], "values": {"formation_energy_eV_per_atom": -0.649, "energy_above_hull_meV_per_atom": 0, "cohesive_energy_eV_per_atom": 6.85, "band_gap_eV": 0.0, "states_at_fermi_level_per_eV_per_atom": 0.23, "unenhanced_sommerfeld_coefficient_mJ_per_K2_per_mol_of_atoms": 0.53, "density_g_per_cm3": 9.75, "volume_Å3_per_atom": 13.68, "magnetic_order": "none", "dimensions_of_bonding": 3, "is_polar": true, "nearest_neighbours_Å": {"Ru–B": 2.21, "Nb–Ru": 2.65, "Nb–B": 2.68, "Zr–B": 2.71}, "neighbours": {"Zr1 and Zr2": "3 B at 2.71 to 2.86 Å, 10 Ru at 2.81 to 3.01 Å, 2 Zr at 3.08 Å and 2 Nb at 3.47 to 3.48 Å", "Nb1": "3 B (1 at 2.68 and 2 at 2.85 Å), 10 Ru (2 at 2.77, 4 at 2.82 and 4 at 2.93 Å) and 4 Nb (2 at 3.08 and 2 at 3.48 Å)", "Nb2": "8 Ru (6 at 2.65 and 2 at 2.66 Å), 3 Nb (2 at 3.08 and 1 at 3.48 Å) and 3 Zr (1 at 3.47 and 2 at 3.48 Å)", "Ru1": "4 B (2 at 2.23 and 2 at 2.24 Å), 6 Ru (4 at 2.75 and 2 at 3.08 Å) and 4 Zr at 2.81 Å", "Ru2": "4 B at 2.23 Å, 6 Ru (2 at 2.70, 2 at 2.76 and 2 at 3.08 Å), 2 Nb at 2.77 Å and 2 Zr at 2.84 Å", "Ru3 and Ru5": "2 B at 2.21 Å (88° apart), 4 Nb at 2.65 to 2.93 Å, 6 Ru at 2.70 to 3.10 Å and 2 Zr at 2.90 to 3.01 Å", "Ru4 and Ru6": "2 B at 2.21 Å (88° apart), 2 Nb at 2.65 to 2.66 Å, 6 Ru at 2.75 to 3.10 Å and 4 Zr at 2.87 to 2.96 Å", "B1": "6 Ru (4 at 2.21 and 2 at 2.24 Å) and 3 Zr (1 at 2.72 and 2 at 2.84 Å)", "B2 and B3": "6 Ru at 2.21 to 2.23 Å, 1 Nb at 2.68 to 2.85 Å and 2 Zr at 2.71 to 2.86 Å"}, "lowest_mixture_of_other_formulas": [{"formula": "Zr2NbRu5B2", "space_group": "P4/mbm", "share_of_atoms": 0.75, "formation_energy_eV_per_atom": -0.687, "structure_is_from": "Alexandria"}, {"formula": "Nb3Ru5B2", "space_group": "P4/mbm", "share_of_atoms": 0.25, "formation_energy_eV_per_atom": -0.517, "structure_is_from": "the Materials Project"}], "energy_above_that_mixture_meV_per_atom": -5}, "structure": {"cell": {"a": 3.076, "b": 13.343, "c": 13.328}, "sites": [["Zr", "2a", 0, 0, 0], ["Zr", "4d", 0, 0.1758, 0.3242], ["Nb", "2a", 0, 0, 0.648], ["Nb", "4d", 0, 0.2497, 0.0745], ["Ru", "2b", 0.5, 0, 0.326], ["Ru", "2b", 0.5, 0, 0.8204], ["Ru", "4e", 0.5, 0.1042, 0.5042], ["Ru", "4e", 0.5, 0.1058, 0.149], ["Ru", "4e", 0.5, 0.1739, 0.7173], ["Ru", "4e", 0.5, 0.1759, 0.9295], ["B", "2a", 0, 0, 0.204], ["B", "2a", 0, 0, 0.447], ["B", "4d", 0, 0.1212, 0.824]], "relaxed_in": "r²SCAN", "before_relaxation": {"source": "a guess, made by putting other elements into another crystal's structure, and relaxing or resizing it with learned potentials", "space_group": "Amm2", "cell": {"a": 3.067, "b": 13.362, "c": 13.364}, "sites": [["Zr", "2a", 0, 0, 0], ["Zr", "4d", 0, 0.1761, 0.3236], ["Nb", "2a", 0, 0, 0.6477], ["Nb", "4d", 0, 0.2493, 0.074], ["Ru", "2b", 0.5, 0, 0.3261], ["Ru", "2b", 0.5, 0, 0.8199], ["Ru", "4e", 0.5, 0.1042, 0.5044], ["Ru", "4e", 0.5, 0.1061, 0.1483], ["Ru", "4e", 0.5, 0.1741, 0.7165], ["Ru", "4e", 0.5, 0.1761, 0.929], ["B", "2a", 0, 0, 0.2044], ["B", "2a", 0, 0, 0.4475], ["B", "4d", 0, 0.1207, 0.8227]]}}, "notes_on_the_results": {"notes": ["The formation energy is relative to ω-Zr (lower in r²SCAN than its usual form), bcc Nb, hcp Ru and α-rhombohedral B.", "The relaxed crystal is itself among the listed phases, one built by analogy with a form of Sc₃Nb₃Ru₁₀B₄.", "No lower state came from starting with parallel spins."]}, "run_times": {"relaxation_and_ground_state": ["The learned potential PET-MAD, first guess at the structure, which DFT may not use (20 atoms): 16 s on 4 vCPUs (AMD EPYC).", "r²SCAN single point, 2 runs (20 atoms): 23 s (112 k-points, light settings) and 31 s (32 k-points, spin-polarised) on 4 vCPUs (AMD EPYC).", "r²SCAN single point, 3 runs (20 atoms): from 15 s to 24 s (both of those: 112 k-points, spin-polarised, light settings) on 16 vCPUs (AMD EPYC), summing to 61 s.", "r²SCAN relaxation (20 atoms, 128 k-points, 5 steps): 21 s on 16 vCPUs (AMD EPYC).", "r²SCAN single point with band energies (20 atoms, 162 k-points, bands at 139 k-points): 37 s on 16 vCPUs (AMD EPYC).", "Together these used 36 vCPU-minutes."]}}